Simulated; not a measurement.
{"material": "Cr₃Ga on Ge(001)", "family": "metallic compounds on silicon and germanium", "design": {"semiconductor": "Ge", "face": "(001)", "contact": "Cr3Ga"}, "name": "Cr₃Ga on Ge(001)", "semiconductor": "Ge", "semiconductor_face": "(001)", "contact": "Cr3Ga", "contact_structure": "relaxed from COD 1524415", "contact_space_group": "Pm-3n", "spin": "none, so any magnetic order is left out", "terminating_element": null, "segregated_element": null, "method": "Periodic cells of alternating semiconductor and contact, each with two interfaces and its own orientation of the contact, which takes the strain. The learned potential PET-MAD chose each cell's endings and arrangement. Our DFT code then relaxed all but the semiconductor's middle in r²SCAN (PAW, 480 eV). A barrier joins r²SCAN's Fermi level to the bulk's HSE06 band edges through the electrostatic potential in that middle, with spin–orbit coupling in the valence edge. It and the interface energy are means of the cell's two interfaces. The interface energy is against the bulk semiconductor and the strained contact, whose strain energy is the learned potential's, at the chemical potentials given, which are in the middle of any range that is left free, and against the pure element for any added atoms. That with no reservoir has each cell at the potentials that favour it least, of those that the two crystals allow. A relaxation has settled once its forces are under 0.12 eV/Å and the next step promises under 0.03 eV, or once they are under 0.35 eV/Å and two steps have gained under 0.03 eV.", "check_against_measurements": {"summary": "This method failed its comparison with measurements on such contacts. Against published barriers of 12 compound contacts on Si and Ge, half of them sputtered nitrides and most with one reading, it was 0.30 eV off (root mean square). The difference between two contacts was 0.36 eV off, which is worse than the 0.26 eV of predicting none, and had the right sign in only 7 of 18 pairs that differ by 0.2 eV or more. Three of the nitrides, including the worst miss, had an amorphous layer at the interface, which the calculation lacks, but it fails without them too. SiGe and interface energies are unchecked. So these values are this method's, and aren't known to be a real contact's.", "properties": {}}, "known_limit": "In the comparison with measurements, six of the seven contacts on Ge whose electron barriers were calculated under 0.35 eV measure 0.49 to 0.60 eV. So a low calculated electron barrier on Ge, or a high one for holes, is probably not a real contact's.", "notes": ["with one cell, the barrier is that of the arrangement found, and another search could give a different one", "every interface is clean and at 0 K; the search lets the outer 3 to 4 Å of each crystal mix, which for a reactive metal can take up most or all of the contact, as that may be only 11 Å thick", "the search is short and can miss the lowest arrangement, and the barriers have no image lowering or band bending", "the k-mesh is shifted to leave out the zone's centre, so states at a band's very edge aren't sampled; a negative barrier means that the Fermi level lies in the band, and its size is rough", "VASP supplied the band edges' small steps from the k-mesh to the true extrema, and the spin–orbit shift"], "electron_barrier_eV": 0.6, "hole_barrier_eV": 0.05, "hse06_band_gap_eV": 0.65, "interface_energy_J_per_m2": 1.8, "interface_energy_with_no_reservoir_J_per_m2": 1.83, "values_are": "means over the cells", "cells_without_a_result": 0, "barrier_standard_error_eV": 0.14, "barrier_standard_error_is": "from the 0.14 eV by which such a contact's cells usually scatter", "chemical_potentials_against_the_elements_eV": {"Ge": 0.0, "Cr": -0.03, "Ga": -0.1}, "cells": [{"contact_face": "(100)", "contact_strains_percent": [-1.5, -1.5], "area_angstrom2": 80.5, "formula": "Cr80Ga29Ge75", "electron_barrier_eV": 0.6, "hole_barrier_eV": 0.05, "interface_energy_J_per_m2": 1.8, "depth_of_the_deepest_atom_whose_bonding_differs_from_the_bulks_angstrom": 3.8, "k_mesh": [4, 4, 1], "largest_force_eV_per_angstrom": 0.114, "relaxation_settled": true, "thickest_mixed_layer_angstrom": 0.0, "contact_atoms": 109, "contact_atoms_over_3.6_angstrom_from_the_semiconductors": 79, "structure_from_the_learned_potential": {"lattice_angstrom": [[4.013, 8.027, 0.0], [-8.027, 4.013, 0.0], [2.543, -0.826, 37.049]], "species": ["Ga", "Ga", "Ga", "Ga", "Cr", "Cr", "Cr", "Cr", "Cr", "Cr", "Cr", "Cr", "Cr", "Cr", "Cr", "Cr", "Cr", "Cr", "Cr", "Cr", "Cr", "Cr", "Ga", "Ga", "Ga", "Cr", "Ga", "Cr", "Ga", "Ge", "Ge", "Ge", "Ge", "Ge", "Ge", "Ge", "Ge", "Ge", "Ge", "Ge", "Ge", "Ge", "Ge", "Ge", "Ge", "Ge", "Ge", "Ge", "Ge", "Ge", "Ge", "Ge", "Ge", "Ge", "Ge", "Ge", "Ge", "Ge", "Ge", "Ge", "Ge", "Ge", "Ge", "Ge", "Ge", "Ge", "Ge", "Ge", "Ge", "Ge", "Ge", "Ge", "Ge", "Ge", "Ge", "Ge", "Ge", "Ge", "Ge", "Ge", "Ge", "Ge", "Ge", "Ge", "Ge", "Ge", "Ge", "Ge", "Ge", "Ge", "Ge", "Ge", "Ge", "Ge", "Ge", "Ge", "Ge", "Ge", "Ge", "Ge", "Ge", "Ge", "Ge", "Ge", "Ga", "Ga", "Ga", "Ga", "Cr", "Cr", "Cr", "Cr", "Cr", "Cr", "Cr", "Cr", "Cr", "Cr", "Cr", "Cr", "Cr", "Cr", "Cr", "Cr", "Cr", "Cr", "Cr", "Cr", "Ga", "Ga", "Ga", "Ga", "Cr", "Cr", "Cr", "Cr", "Cr", "Cr", "Cr", "Cr", "Cr", "Cr", "Cr", "Cr", "Ga", "Ga", "Ga", "Ga", "Cr", "Cr", "Cr", "Cr", "Cr", "Cr", "Cr", "Cr", "Ga", "Ga", "Ga", "Ga", "Cr", "Cr", "Cr", "Cr", "Cr", "Cr", "Cr", "Cr", "Cr", "Cr", "Cr", "Cr", "Cr", "Cr", "Cr", "Cr", "Ga", "Ga", "Ga", "Ga", "Cr", "Cr", "Cr", "Cr"], "cartesian_positions_angstrom": [[-2.54, 3.849, -13.682], [-4.565, 9.834, -13.602], [-6.546, 5.845, -13.567], [-0.551, 7.832, -13.673], [3.472, 8.345, -13.61], [-2.537, 11.349, -13.602], [-0.546, 10.353, -13.628], [1.466, 9.346, -13.62], [1.428, 4.345, -13.528], [-2.581, 6.357, -13.556], [-0.513, 5.324, -13.535], [-4.531, 7.326, -13.547], [-0.542, 2.817, -12.462], [-2.55, 8.853, -12.476], [1.449, 6.816, -12.463], [-4.537, 4.848, -12.419], [0.948, 0.775, -11.367], [3.976, 6.853, -11.396], [-5.09, 8.817, -11.312], [-2.983, 2.911, -11.44], [-2.138, 4.718, -11.321], [-6.048, 6.858, -11.249], [2.449, 8.835, -11.337], [-1.466, 10.843, -11.316], [0.37, 4.8, -11.197], [-0.953, 7.039, -11.233], [-3.525, 6.857, -11.235], [-0.118, 8.697, -11.357], [-2.78, 9.114, -9.973], [-0.155, 2.478, -9.866], [1.758, 6.624, -9.964], [-4.928, 5.003, -9.792], [-3.121, 11.602, -9.222], [1.344, 10.24, -9.164], [2.285, 3.99, -8.925], [-1.702, 5.161, -8.874], [-1.836, 7.618, -8.325], [-3.751, 4.136, -7.558], [0.165, 4.174, -7.413], [-3.99, 7.919, -7.127], [1.793, 8.108, -8.046], [3.975, 8.022, -7.0], [-0.14, 8.071, -6.685], [-0.03, 10.275, -5.694], [-4.03, 5.914, -5.727], [-4.01, 9.964, -5.685], [0.028, 2.15, -5.777], [0.025, 5.926, -5.616], [2.007, 6.02, -4.257], [-2.007, 2.007, -4.257], [-2.007, 6.02, -4.257], [-2.007, 10.033, -4.257], [-6.02, 6.02, -4.257], [2.007, 8.027, -2.838], [-2.007, 4.013, -2.838], [-2.007, 8.027, -2.838], [-6.02, 4.013, -2.838], [-6.02, 8.027, -2.838], [-4.013, 8.027, -1.419], [0.0, 0.0, -1.419], [0.0, 4.013, -1.419], [0.0, 8.027, -1.419], [-4.013, 4.013, -1.419], [-4.013, 10.033, 0.0], [0.0, 2.007, 0.0], [0.0, 6.02, 0.0], [0.0, 10.033, 0.0], [-4.013, 6.02, 0.0], [-2.007, 6.02, 1.419], [-2.007, 10.033, 1.419], [-6.02, 6.02, 1.419], [2.007, 6.02, 1.419], [-2.007, 2.007, 1.419], [-2.007, 8.027, 2.838], [-6.02, 4.013, 2.838], [-6.02, 8.027, 2.838], [2.007, 8.027, 2.838], [-2.007, 4.013, 2.838], [0.0, 4.013, 4.257], [0.0, 8.027, 4.257], [-4.013, 4.013, 4.257], [-4.013, 8.027, 4.257], [0.0, 0.0, 4.257], [0.103, 6.01, 5.685], [-0.109, 10.042, 5.682], [-3.941, 6.021, 5.658], [-4.015, 10.033, 5.754], [-0.08, 2.004, 5.658], [-6.025, 6.016, 6.932], [-1.887, 6.008, 7.075], [-2.137, 2.007, 7.075], [2.034, 5.996, 7.254], [-2.04, 10.053, 7.252], [-2.016, 4.007, 8.501], [-5.991, 7.854, 8.528], [-6.06, 4.177, 8.532], [-1.847, 7.952, 8.618], [1.83, 8.092, 8.626], [-0.158, 0.864, 9.791], [-3.874, 7.163, 9.795], [-0.032, 3.556, 9.926], [-3.996, 4.467, 9.932], [-0.018, 8.028, 10.447], [-4.012, 10.02, 10.699], [-1.117, 5.978, 11.782], [-2.915, 2.035, 11.781], [-6.893, 4.036, 11.915], [-5.165, 7.993, 11.92], [2.61, 8.01, 12.063], [-2.629, 8.021, 12.073], [-1.45, 10.002, 12.069], [-0.425, 1.981, 12.07], [1.427, 6.04, 12.071], [-3.605, 6.03, 12.072], [0.434, 4.127, 12.235], [-4.472, 3.882, 12.242], [-0.009, 8.017, 13.035], [-2.014, 4.007, 13.075], [-6.028, 6.011, 13.14], [-4.019, 10.026, 13.152], [-1.993, 6.519, 14.223], [-2.034, 1.495, 14.218], [0.029, 0.463, 14.25], [-4.058, 7.553, 14.256], [-3.97, 2.46, 14.241], [-0.059, 5.556, 14.245], [2.015, 4.514, 14.294], [-6.044, 3.5, 14.292], [-2.009, 9.021, 14.308], [1.996, 7.019, 14.304], [-0.018, 2.992, 14.348], [-4.009, 5.022, 14.351], [-6.028, 6.013, 15.395], [-2.014, 4.006, 15.385], [-4.022, 10.025, 15.423], [-0.008, 8.018, 15.364], [-2.512, 8.032, 16.58], [1.497, 6.023, 16.576], [-4.514, 4.007, 16.593], [-0.507, 2.005, 16.584], [-3.524, 6.004, 16.594], [0.487, 4.009, 16.586], [-1.515, 10.012, 16.584], [2.497, 8.01, 16.571], [-5.026, 8.014, 16.576], [-1.018, 6.019, 16.552], [-7.029, 4.01, 16.57], [-3.014, 1.994, 16.546], [-6.024, 6.01, 17.744], [-2.018, 4.007, 17.727], [-4.018, 10.024, 17.738], [-0.011, 8.021, 17.719], [-4.042, 7.528, 18.879], [-0.031, 5.524, 18.867], [-6.041, 3.511, 18.866], [-2.032, 1.508, 18.853], [-4.019, 5.01, 18.881], [-0.009, 3.005, 18.859], [-2.014, 9.021, 18.874], [1.998, 7.018, 18.854], [2.018, 4.5, 18.878], [-1.994, 6.505, 18.869], [0.008, 0.487, 18.863], [-4.003, 2.492, 18.857], [-6.027, 6.019, 19.997], [-2.009, 4.011, 20.0], [-4.027, 10.02, 20.0], [-0.009, 8.013, 19.99], [-2.512, 8.032, 21.168], [1.499, 6.017, 21.132], [-4.514, 4.023, 21.175], [-0.508, 2.002, 21.133], [-3.528, 5.996, 21.18], [0.491, 4.007, 21.133], [-1.52, 10.011, 21.164], [2.497, 8.014, 21.13], [-5.024, 8.017, 21.196], [-1.015, 6.016, 21.184], [-7.029, 4.004, 21.156], [-3.021, 2.002, 21.151], [-6.012, 5.997, 22.344], [-2.027, 4.011, 22.345], [-4.01, 10.022, 22.34], [-0.017, 8.028, 22.335]]}, "structure_relaxed_in_r2scan": {"lattice_angstrom": [[4.013, 8.027, 0.0], [-8.027, 4.013, 0.0], [2.597, -0.701, 36.967]], "species": ["Ga", "Ga", "Ga", "Ga", "Cr", "Cr", "Cr", "Cr", "Cr", "Cr", "Cr", "Cr", "Cr", "Cr", "Cr", "Cr", "Cr", "Cr", "Cr", "Cr", "Cr", "Cr", "Ga", "Ga", "Ga", "Cr", "Ga", "Cr", "Ga", "Ge", "Ge", "Ge", "Ge", "Ge", "Ge", "Ge", "Ge", "Ge", "Ge", "Ge", "Ge", "Ge", "Ge", "Ge", "Ge", "Ge", "Ge", "Ge", "Ge", "Ge", "Ge", "Ge", "Ge", "Ge", "Ge", "Ge", "Ge", "Ge", "Ge", "Ge", "Ge", "Ge", "Ge", "Ge", "Ge", "Ge", "Ge", "Ge", "Ge", "Ge", "Ge", "Ge", "Ge", "Ge", "Ge", "Ge", "Ge", "Ge", "Ge", "Ge", "Ge", "Ge", "Ge", "Ge", "Ge", "Ge", "Ge", "Ge", "Ge", "Ge", "Ge", "Ge", "Ge", "Ge", "Ge", "Ge", "Ge", "Ge", "Ge", "Ge", "Ge", "Ge", "Ge", "Ge", "Ga", "Ga", "Ga", "Ga", "Cr", "Cr", "Cr", "Cr", "Cr", "Cr", "Cr", "Cr", "Cr", "Cr", "Cr", "Cr", "Cr", "Cr", "Cr", "Cr", "Cr", "Cr", "Cr", "Cr", "Ga", "Ga", "Ga", "Ga", "Cr", "Cr", "Cr", "Cr", "Cr", "Cr", "Cr", "Cr", "Cr", "Cr", "Cr", "Cr", "Ga", "Ga", "Ga", "Ga", "Cr", "Cr", "Cr", "Cr", "Cr", "Cr", "Cr", "Cr", "Ga", "Ga", "Ga", "Ga", "Cr", "Cr", "Cr", "Cr", "Cr", "Cr", "Cr", "Cr", "Cr", "Cr", "Cr", "Cr", "Cr", "Cr", "Cr", "Cr", "Ga", "Ga", "Ga", "Ga", "Cr", "Cr", "Cr", "Cr"], "cartesian_positions_angstrom": [[-2.606, 3.709, -13.624], [-4.622, 9.721, -13.534], [-6.6, 5.724, -13.486], [-0.618, 7.688, -13.547], [3.405, 8.233, -13.553], [-2.605, 11.228, -13.531], [-0.603, 10.218, -13.56], [1.401, 9.217, -13.544], [1.384, 4.218, -13.501], [-2.625, 6.218, -13.502], [-0.592, 5.21, -13.515], [-4.597, 7.215, -13.498], [-0.621, 2.691, -12.42], [-2.588, 8.732, -12.408], [1.382, 6.697, -12.408], [-4.565, 4.738, -12.37], [0.89, 0.662, -11.281], [3.913, 6.711, -11.307], [-5.172, 8.732, -11.218], [-3.057, 2.791, -11.366], [-2.176, 4.683, -11.32], [-6.107, 6.73, -11.127], [2.406, 8.713, -11.262], [-1.53, 10.736, -11.278], [0.314, 4.682, -11.213], [-1.049, 6.876, -11.04], [-3.587, 6.762, -11.19], [-0.106, 8.705, -11.359], [-2.856, 9.017, -9.881], [-0.176, 2.357, -9.777], [1.637, 6.542, -9.912], [-4.965, 4.863, -9.778], [-3.036, 11.458, -9.123], [1.311, 10.142, -9.109], [2.219, 3.946, -8.86], [-1.707, 5.13, -8.874], [-1.774, 7.532, -8.32], [-3.724, 4.13, -7.547], [0.14, 4.172, -7.388], [-3.99, 7.915, -7.147], [1.832, 8.024, -8.02], [4.001, 8.016, -6.963], [-0.118, 8.071, -6.678], [-0.025, 10.269, -5.675], [-4.024, 5.918, -5.715], [-4.003, 9.948, -5.678], [0.015, 2.156, -5.761], [0.018, 5.925, -5.601], [2.007, 6.02, -4.257], [-2.007, 2.007, -4.257], [-2.007, 6.02, -4.257], [-2.007, 10.033, -4.257], [-6.02, 6.02, -4.257], [2.007, 8.027, -2.838], [-2.007, 4.013, -2.838], [-2.007, 8.027, -2.838], [-6.02, 4.013, -2.838], [-6.02, 8.027, -2.838], [-4.013, 8.027, -1.419], [0.0, 0.0, -1.419], [0.0, 4.013, -1.419], [0.0, 8.027, -1.419], [-4.013, 4.013, -1.419], [-4.013, 10.033, 0.0], [0.0, 2.007, 0.0], [0.0, 6.02, 0.0], [0.0, 10.033, 0.0], [-4.013, 6.02, 0.0], [-2.007, 6.02, 1.419], [-2.007, 10.033, 1.419], [-6.02, 6.02, 1.419], [2.007, 6.02, 1.419], [-2.007, 2.007, 1.419], [-2.007, 8.027, 2.838], [-6.02, 4.013, 2.838], [-6.02, 8.027, 2.838], [2.007, 8.027, 2.838], [-2.007, 4.013, 2.838], [0.0, 4.013, 4.257], [0.0, 8.027, 4.257], [-4.013, 4.013, 4.257], [-4.013, 8.027, 4.257], [0.0, 0.0, 4.257], [0.085, 6.008, 5.675], [-0.083, 10.045, 5.676], [-3.948, 6.019, 5.65], [-4.015, 10.033, 5.734], [-0.063, 2.007, 5.65], [-6.019, 6.02, 6.935], [-1.9, 6.002, 7.064], [-2.11, 2.027, 7.064], [2.035, 6.001, 7.225], [-2.037, 10.051, 7.224], [-2.006, 4.015, 8.501], [-5.964, 7.877, 8.512], [-6.076, 4.163, 8.512], [-1.855, 7.947, 8.591], [1.857, 8.106, 8.589], [-0.152, 0.887, 9.776], [-3.86, 7.143, 9.78], [0.019, 3.576, 9.885], [-4.032, 4.456, 9.885], [0.003, 8.021, 10.444], [-4.016, 10.034, 10.638], [-1.103, 5.974, 11.776], [-2.925, 2.054, 11.764], [-6.912, 4.048, 11.9], [-5.138, 7.995, 11.905], [2.566, 7.995, 11.985], [-2.58, 8.061, 11.998], [-1.479, 10.002, 12.023], [-0.421, 2.07, 12.029], [1.462, 6.05, 12.012], [-3.606, 5.957, 12.034], [0.446, 4.066, 12.219], [-4.47, 3.965, 12.219], [-0.008, 8.028, 13.046], [-2.015, 4.011, 13.093], [-6.026, 6.02, 13.125], [-4.018, 10.034, 13.14], [-2.0, 6.516, 14.201], [-2.028, 1.512, 14.19], [0.015, 0.484, 14.213], [-4.042, 7.544, 14.219], [-3.979, 2.48, 14.218], [-0.049, 5.548, 14.222], [2.011, 4.518, 14.264], [-6.04, 3.51, 14.261], [-2.004, 9.025, 14.264], [1.989, 7.029, 14.252], [-0.016, 2.996, 14.348], [-4.011, 5.031, 14.354], [-6.026, 6.022, 15.371], [-2.012, 4.015, 15.366], [-4.023, 10.034, 15.358], [-0.007, 8.025, 15.327], [-2.512, 8.031, 16.549], [1.499, 6.029, 16.543], [-4.523, 4.011, 16.585], [-0.516, 2.004, 16.571], [-3.512, 6.022, 16.584], [0.498, 4.023, 16.571], [-1.514, 10.025, 16.558], [2.499, 8.025, 16.537], [-5.02, 8.026, 16.547], [-1.009, 6.026, 16.533], [-7.033, 4.016, 16.54], [-3.018, 2.003, 16.523], [-6.021, 6.017, 17.73], [-2.02, 4.014, 17.716], [-4.018, 10.036, 17.718], [-0.01, 8.033, 17.709], [-4.034, 7.533, 18.848], [-0.026, 5.531, 18.852], [-6.038, 3.518, 18.841], [-2.032, 1.515, 18.839], [-4.016, 5.016, 18.872], [-0.007, 3.014, 18.834], [-2.016, 9.028, 18.85], [1.997, 7.025, 18.828], [2.018, 4.508, 18.852], [-1.998, 6.516, 18.844], [0.006, 0.492, 18.842], [-4.011, 2.501, 18.837], [-6.033, 6.026, 19.971], [-2.003, 4.012, 19.977], [-4.03, 10.033, 19.966], [-0.004, 8.023, 19.962], [-2.511, 8.033, 21.156], [1.506, 6.029, 21.124], [-4.516, 4.028, 21.168], [-0.51, 2.011, 21.102], [-3.524, 6.01, 21.166], [0.494, 4.02, 21.115], [-1.523, 10.02, 21.145], [2.488, 8.013, 21.128], [-5.022, 8.026, 21.155], [-1.01, 6.024, 21.158], [-7.034, 4.014, 21.134], [-3.023, 2.009, 21.136], [-6.006, 6.004, 22.348], [-2.032, 4.024, 22.345], [-4.018, 10.035, 22.339], [-0.011, 8.035, 22.349]]}}], "run_times": ["structure search with the learned potential PET-MAD (184 atoms): 2,206 s on 16 vCPUs (AMD EPYC).", "r²SCAN relaxation in our DFT code (184 atoms): 693 s on 16 vCPUs (AMD EPYC).", "r²SCAN single point in our DFT code (184 atoms): 811 s on 60 vCPUs (AMD EPYC)."]}